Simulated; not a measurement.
{"formula": "Ni2IrPt3", "space_group": "Cmmm", "property": "plasma frequency and Fermi velocity", "method": {"name": "r²SCAN", "program": "The DFT code and BoltzTraP2 26.3.1", "known_error": "In our tests on 28 metals, its plasma frequencies missed the measured ones by 13% in the median and were mostly too high, most of all in the magnets Fe and FeSn, at 1.7 and 2.6 times the measured."}, "notes": ["BoltzTraP2 interpolated the bands from 10029 irreducible k-points. The sums over the Fermi surface are at 300 K, without spin–orbit coupling. The plasma frequency is Drude's, unscreened. All electrons are taken to have one mean free path λ, which isn't calculated. Correlations that make electrons heavier are left out.", "These are the figures of the magnetic order that is given, and can change much with that order.", "The remaining notes are on the crystal's structure and ground state.", "r²SCAN can give a metal moments that are too large, or that the real one lacks, and can choose the wrong order."], "structure": {"cell": {"a": 3.839, "b": 11.511, "c": 7.423}, "sites": [["Ni", "2a", 0, 0, 0], ["Ni", "2d", 0, 0, 0.5], ["Ni", "4i", 0, 0.3332, 0], ["Ir", "4j", 0, 0.334, 0.5], ["Pt", "4l", 0, 0.5, 0.241], ["Pt", "8n", 0, 0.1655, 0.2401]], "relaxed_in": "r²SCAN", "starting_structure": "a calculated one from the Alexandria database"}, "values": {"plasma_frequency_eV": 4.85, "rms_fermi_velocity_1e5_m_per_s": 3.38, "resistivity_times_mean_free_path_1e-16_ohm_m2": 7.93, "lowest_plasma_frequency_eV": 4.73, "highest_plasma_frequency_eV": 4.96, "resistivity_times_mean_free_path_along_best_axis_1e-16_ohm_m2": 7.83, "resistivity_times_mean_free_path_along_worst_axis_1e-16_ohm_m2": 8.09, "spin_polarisation_of_current_percent": -13}, "ground_state": {"method": "r²SCAN", "program": "dft", "energy_above_hull_meV_per_atom": 77, "magnetic_order": "ferromagnetic"}, "notes_on_the_results": {"notes": ["The plasma frequency is 4.96 eV along b, 4.87 along a and 4.73 along c, with a root mean square of 4.85.", "The resistivity times λ is 7.83 × 10⁻¹⁶ Ω m² along b, 7.88 along a and 8.09 along c, with a harmonic mean of 7.93.", "The mean plasma frequency is 3.20 eV for the majority spin and 3.65 eV for the minority spin, which add in squares. In these sums the two spins have 0.43 and 0.65 states per eV and atom, with root-mean-square velocities of 3.51 and 3.28 × 10⁵ m/s. With one relaxation time, the current's spin polarisation is 13%, in favour of the minority spin."]}, "run_times": {"this_property": ["r²SCAN single point with band energies, 51 runs (12 atoms, 540 k-points, spin-polarised): from 32 s (bands at 371 k-points) to 2.8 min (bands at 320 k-points) on 16 vCPUs, summing to 62 min.", "BoltzTraP2, band interpolation and Boltzmann transport, 4 runs (12 atoms, 26 bands): from 9 s (88 irreducible k-points) to 22 s (1,367 irreducible k-points) on 4 vCPUs (AMD EPYC), summing to 51 s.", "BoltzTraP2, band interpolation and Boltzmann transport, 2 runs (12 atoms, 26 bands): 93 s (3,753 irreducible k-points) and 5.5 min (10,029 irreducible k-points) on 32 vCPUs.", "Together these used 20 vCPU-hours."]}}